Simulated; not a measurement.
{"material": "monolayer PtS₂ on Al(111)", "family": "contacts to monolayer semiconductors", "design": {"channel": "PtS2", "contact": "Al", "face": null}, "system": "monolayer PtS₂ on Al(111)", "channel": "PtS₂", "contact": "Al", "contact_structure": "fcc", "contact_face": "(111)", "method": "One unstrained sheet on a slab of the contact, relaxed in r²SCAN+rVV10 by our DFT code, with 0.1 eV of Gaussian smearing, from a structure that the learned potential PET-MAD had chosen and relaxed. The Fermi level and the electrostatic potential are from r²SCAN+rVV10 single points in our DFT code. The work of separation is from r²SCAN+rVV10 single points on the whole and its two parts, in our DFT code. The free sheet's HSE06 band edges, from our DFT code, with corrections for spin–orbit coupling and the k-mesh from r²SCAN+rVV10 in VASP 6.6.1 (our patched build), are placed by the electrostatic potential at the sheet's innermost atoms. The values are the cells' weighted mean. The sheet can shift the work function even of this contact's underside, so that is taken from a single point on each bare slab, with the contact's atoms left in place, in r²SCAN+rVV10 in our DFT code. The change in the vacuum level is counted from that bare underside too, so it includes any change that the sheet makes by moving the contact's top atoms.", "check_against_measurements": {"summary": "Against published spectra of 18 monolayers on clean conductors (such as those of Bruix et al.), hole barriers were 0.20 eV off (root mean square, and 0.64 at worst), and the change from one channel to another 0.13 eV off, while three monolayer transistors' electron barriers (Xing et al. and Liu et al.) were 0.16 to 0.63 eV under the calculated ones. The change from one contact to another is much less sure: in those spectra it was 0.23 eV off, no better than predicting no change (0.20), and in devices, mostly of thicker flakes that were calculated as one sheet, it was 0.34 eV off against 0.42, a gain that rests on one laboratory's series, with only 5 of 14 large calculated changes measured at half their size or more. One more measured contact gave no result, as its relaxation didn't settle. A later comparison, with one spectrum each of MoSSe, WSSe, PtTe₂, phosphorene, arsenene and PbI₂ (such as that of Sakano et al.), was worse: their hole barriers were 0.38 eV off (0.73 for phosphorene), and a change of channel 0.41 eV, against 0.73 for predicting none. Beyond those, only the dichalcogenides of Mo and W, PtSe₂, InSe and GaSe were compared. The other properties, the metallic compounds and most of the other contacts weren't.", "properties": {"electron barrier": {"bar": "missed, with an error of 0.23 eV in a change of contact in spectra, against 0.20 for predicting no change, though it met the bar in devices and, over all the spectra, for a change of channel", "least_change_taken_as_resolved": "0.45 eV"}, "hole barrier": {"bar": "missed, with an error of 0.23 eV in a change of contact in spectra, against 0.20 for predicting no change, though it met the bar in devices and, over all the spectra, for a change of channel", "least_change_taken_as_resolved": "0.45 eV"}}, "failed": {"a barrier's change between two contacts, against spectra": "an error in a change of 0.23 eV, against a bar of 0.40 and 0.20 for predicting no change, though it beat that against devices"}}, "limits": "This is an ideal, clean and static contact to an undoped sheet, unlike a metal that is evaporated straight onto one. The free sheet's edges are moved rigidly, which leaves out the contact's screening of the gap and the mixing of their states. Barriers read from transistors can be far lower. Only pure Fe, Co and Ni have spin, and no charge density wave is looked for, though a contact's free top layer can relax into one. A thin slab's work function and the change in its vacuum level swing with its thickness, and the sheet can settle differently on each slab. Here the two slabs' changes are 0.01 eV apart (0.2% of the work function).", "definitions": "The electron barrier is the sheet's conduction edge less the Fermi level, and the hole barrier the Fermi level less its valence edge. The spacing is between the two facing planes of atoms. The work of separation parts the two without letting either relax.", "free_sheet": {"structure": "1T", "lattice_A": [3.523, 3.523], "ionisation_energy_eV": 6.964, "electron_affinity_eV": 4.313}, "values": {"electron_barrier_eV": null, "hole_barrier_eV": null, "work_function_of_slab_underside_eV": 4.162, "vacuum_level_change_on_adding_sheet_eV": 0.97, "rigid_work_of_separation_J_per_m2": 0.7, "spacing_between_outer_planes_A": 2.433}, "cells": [{"contact_thickness": "4 planes", "contact_strains": [-0.0072, -0.0072], "area_A2": 129.0, "weight": 0.5, "values": {"electron_barrier_eV": null, "hole_barrier_eV": null, "work_function_of_slab_underside_eV": 4.136, "vacuum_level_change_on_adding_sheet_eV": 0.965, "rigid_work_of_separation_J_per_m2": 0.75, "spacing_between_outer_planes_A": 2.412}, "largest_force_eV_per_A": 0.032, "structure_from_learned_potential": {"cell_A": [[0.0, 12.205, 0.0], [-10.57, -6.103, 0.0], [0.0, 0.0, 26.194]], "symbols": ["Pt", "S", "S", "Pt", "S", "S", "Pt", "S", "S", "Pt", "S", "S", "Pt", "S", "S", "Pt", "S", "S", "Pt", "S", "S", "Pt", "S", "S", "Pt", "S", "S", "Pt", "S", "S", "Pt", "S", "S", "Pt", "S", "S", "Al", "Al", "Al", "Al", "Al", "Al", "Al", "Al", "Al", "Al", "Al", "Al", "Al", "Al", "Al", "Al", "Al", "Al", "Al", "Al", "Al", "Al", "Al", "Al", "Al", "Al", "Al", "Al", "Al", "Al", "Al", "Al", "Al", "Al", "Al", "Al", "Al", "Al", "Al", "Al", "Al", "Al", "Al", "Al", "Al", "Al", "Al", "Al", "Al", "Al", "Al", "Al", "Al", "Al", "Al", "Al", "Al", "Al", "Al", "Al", "Al", "Al", "Al", "Al", "Al", "Al", "Al", "Al", "Al", "Al", "Al", "Al", "Al", "Al", "Al", "Al"], "positions_A": [[-9.267, 7.075, 17.717], [-9.297, 9.088, 19.019], [-7.464, 8.166, 16.483], [-5.745, 7.113, 17.751], [-5.724, 9.088, 19.088], [-3.978, 8.188, 16.49], [-7.502, 10.129, 17.853], [-7.52, 12.142, 19.194], [-5.73, 11.203, 16.66], [-9.257, 13.152, 17.848], [-9.297, 15.207, 19.087], [-7.463, 14.154, 16.66], [-3.963, 10.148, 17.85], [-3.959, 12.16, 19.194], [-2.251, 11.199, 16.56], [-5.742, 13.178, 17.956], [-5.752, 15.235, 19.193], [-4.042, 14.179, 16.658], [-7.504, 16.227, 17.853], [-7.51, 18.3, 19.02], [-5.778, 17.195, 16.558], [-0.424, 10.109, 17.751], [-0.426, 12.148, 19.019], [1.342, 11.072, 16.48], [-2.222, 13.18, 17.852], [-2.211, 15.243, 19.082], [-0.542, 14.197, 16.478], [-4.008, 16.235, 17.845], [-3.978, 18.307, 19.02], [-2.303, 17.207, 16.482], [-0.489, 16.209, 17.747], [-0.499, 18.245, 19.02], [1.365, 17.247, 16.559], [-2.219, 19.281, 17.713], [-2.185, 21.291, 19.023], [-0.382, 20.249, 16.488], [-9.466, -3.525, 13.915], [-6.735, -3.243, 14.092], [-8.414, -0.926, 14.142], [-10.051, 1.361, 14.072], [-5.607, -0.673, 14.186], [-7.251, 1.67, 14.187], [-8.91, 3.928, 14.092], [-2.78, -0.387, 14.143], [-4.404, 1.92, 14.186], [-6.066, 4.226, 14.142], [-7.789, 6.428, 13.914], [-0.009, 0.005, 13.915], [-1.62, 2.226, 14.084], [-3.269, 4.498, 14.066], [-4.994, 6.731, 13.882], [-0.552, 4.844, 13.886], [-2.227, 7.07, 13.853], [-3.939, 9.255, 14.073], [-1.141, 9.64, 13.88], [-0.185, 1.606, 11.651], [-7.974, -4.175, 11.651], [-9.643, -1.927, 11.651], [-0.742, 6.424, 11.651], [-6.861, -1.606, 11.651], [-8.53, 0.642, 11.651], [-10.199, 2.891, 11.651], [-4.08, -1.285, 11.651], [-5.748, 0.964, 11.651], [-7.417, 3.212, 11.651], [-9.086, 5.46, 11.651], [-1.298, 11.242, 11.651], [-2.967, 1.285, 11.651], [-4.636, 3.533, 11.651], [-6.305, 5.781, 11.651], [-1.854, 3.854, 11.651], [-3.523, 6.102, 11.651], [-5.192, 8.351, 11.651], [-2.411, 8.672, 11.651], [-1.484, 0.642, 9.331], [-9.272, -5.139, 9.331], [-0.371, 3.212, 9.331], [-2.04, 5.46, 9.331], [-8.159, -2.57, 9.331], [-9.828, -0.321, 9.331], [-0.927, 8.03, 9.331], [-5.378, -2.248, 9.331], [-7.047, 0.0, 9.331], [-8.716, 2.248, 9.331], [-10.384, 4.497, 9.331], [-2.596, 10.278, 9.331], [-4.265, 0.321, 9.331], [-5.934, 2.57, 9.331], [-7.603, 4.818, 9.331], [-3.152, 2.891, 9.331], [-4.821, 5.139, 9.331], [-6.49, 7.387, 9.331], [-3.709, 7.708, 9.331], [-2.782, -0.321, 7.0], [0.0, 0.0, 7.0], [-1.669, 2.248, 7.0], [-3.338, 4.497, 7.0], [-9.457, -3.533, 7.0], [-0.556, 4.818, 7.0], [-2.225, 7.066, 7.0], [-6.676, -3.212, 7.0], [-8.345, -0.964, 7.0], [-10.014, 1.285, 7.0], [-1.113, 9.636, 7.0], [-3.894, 9.314, 7.0], [-5.563, -0.642, 7.0], [-7.232, 1.606, 7.0], [-8.901, 3.854, 7.0], [-4.45, 1.927, 7.0], [-6.119, 4.175, 7.0], [-7.788, 6.424, 7.0], [-5.007, 6.745, 7.0]]}, "structure_after_dft": {"cell_A": [[0.0, 12.205, 0.0], [-10.57, -6.103, 0.0], [0.0, 0.0, 26.194]], "symbols": ["Pt", "S", "S", "Pt", "S", "S", "Pt", "S", "S", "Pt", "S", "S", "Pt", "S", "S", "Pt", "S", "S", "Pt", "S", "S", "Pt", "S", "S", "Pt", "S", "S", "Pt", "S", "S", "Pt", "S", "S", "Pt", "S", "S", "Al", "Al", "Al", "Al", "Al", "Al", "Al", "Al", "Al", "Al", "Al", "Al", "Al", "Al", "Al", "Al", "Al", "Al", "Al", "Al", "Al", "Al", "Al", "Al", "Al", "Al", "Al", "Al", "Al", "Al", "Al", "Al", "Al", "Al", "Al", "Al", "Al", "Al", "Al", "Al", "Al", "Al", "Al", "Al", "Al", "Al", "Al", "Al", "Al", "Al", "Al", "Al", "Al", "Al", "Al", "Al", "Al", "Al", "Al", "Al", "Al", "Al", "Al", "Al", "Al", "Al", "Al", "Al", "Al", "Al", "Al", "Al", "Al", "Al", "Al", "Al"], "positions_A": [[-9.26, 7.082, 17.639], [-9.286, 9.091, 18.927], [-7.447, 8.165, 16.371], [-5.736, 7.11, 17.67], [-5.71, 9.085, 19.001], [-3.972, 8.185, 16.375], [-7.485, 10.13, 17.781], [-7.516, 12.146, 19.108], [-5.718, 11.206, 16.576], [-9.255, 13.164, 17.771], [-9.301, 15.213, 18.996], [-7.461, 14.155, 16.573], [-3.96, 10.151, 17.773], [-3.948, 12.165, 19.108], [-2.256, 11.216, 16.463], [-5.737, 13.185, 17.882], [-5.747, 15.246, 19.104], [-4.035, 14.189, 16.572], [-7.509, 16.227, 17.775], [-7.507, 18.303, 18.924], [-5.774, 17.184, 16.458], [-0.428, 10.121, 17.669], [-0.417, 12.161, 18.924], [1.338, 11.075, 16.363], [-2.216, 13.199, 17.776], [-2.199, 15.259, 18.994], [-0.53, 14.215, 16.363], [-3.997, 16.242, 17.767], [-3.97, 18.316, 18.927], [-2.284, 17.216, 16.365], [-0.475, 16.223, 17.668], [-0.496, 18.249, 18.928], [1.388, 17.255, 16.465], [-2.213, 19.288, 17.632], [-2.173, 21.295, 18.93], [-0.384, 20.26, 16.37], [-9.459, -3.527, 13.938], [-6.716, -3.242, 14.069], [-8.399, -0.939, 14.113], [-10.053, 1.334, 14.053], [-5.588, -0.672, 14.15], [-7.247, 1.65, 14.15], [-8.91, 3.908, 14.072], [-2.771, -0.378, 14.112], [-4.406, 1.924, 14.149], [-6.072, 4.215, 14.112], [-7.782, 6.424, 13.934], [-0.003, -0.003, 13.936], [-1.62, 2.233, 14.064], [-3.276, 4.509, 14.05], [-4.988, 6.73, 13.916], [-0.552, 4.843, 13.918], [-2.226, 7.066, 13.879], [-3.916, 9.257, 14.054], [-1.135, 9.627, 13.919], [-0.185, 1.606, 11.68], [-7.974, -4.175, 11.68], [-9.643, -1.927, 11.68], [-0.742, 6.424, 11.68], [-6.861, -1.606, 11.68], [-8.53, 0.642, 11.68], [-10.199, 2.891, 11.68], [-4.08, -1.285, 11.68], [-5.748, 0.964, 11.68], [-7.417, 3.212, 11.68], [-9.086, 5.46, 11.68], [-1.298, 11.242, 11.68], [-2.967, 1.285, 11.68], [-4.636, 3.533, 11.68], [-6.305, 5.781, 11.68], [-1.854, 3.854, 11.68], [-3.523, 6.102, 11.68], [-5.192, 8.351, 11.68], [-2.411, 8.672, 11.68], [-1.484, 0.642, 9.399], [-9.272, -5.139, 9.399], [-0.371, 3.212, 9.399], [-2.04, 5.46, 9.399], [-8.159, -2.57, 9.399], [-9.828, -0.321, 9.399], [-0.927, 8.03, 9.399], [-5.378, -2.248, 9.399], [-7.047, 0.0, 9.399], [-8.716, 2.248, 9.399], [-10.384, 4.497, 9.399], [-2.596, 10.278, 9.399], [-4.265, 0.321, 9.399], [-5.934, 2.57, 9.399], [-7.603, 4.818, 9.399], [-3.152, 2.891, 9.399], [-4.821, 5.139, 9.399], [-6.49, 7.387, 9.399], [-3.709, 7.708, 9.399], [-2.782, -0.321, 7.087], [0.0, 0.0, 7.087], [-1.669, 2.248, 7.087], [-3.338, 4.497, 7.087], [-9.457, -3.533, 7.087], [-0.556, 4.818, 7.087], [-2.225, 7.066, 7.087], [-6.676, -3.212, 7.087], [-8.345, -0.964, 7.087], [-10.014, 1.285, 7.087], [-1.113, 9.636, 7.087], [-3.894, 9.314, 7.087], [-5.563, -0.642, 7.087], [-7.232, 1.606, 7.087], [-8.901, 3.854, 7.087], [-4.45, 1.927, 7.087], [-6.119, 4.175, 7.087], [-7.788, 6.424, 7.087], [-5.007, 6.745, 7.087]]}}, {"contact_thickness": "5 planes", "contact_strains": [-0.0072, -0.0072], "area_A2": 129.0, "weight": 0.5, "values": {"electron_barrier_eV": null, "hole_barrier_eV": null, "work_function_of_slab_underside_eV": 4.189, "vacuum_level_change_on_adding_sheet_eV": 0.974, "rigid_work_of_separation_J_per_m2": 0.65, "spacing_between_outer_planes_A": 2.455}, "largest_force_eV_per_A": 0.013, "structure_from_learned_potential": {"cell_A": [[0.0, 12.205, 0.0], [-10.57, -6.103, 0.0], [0.0, 0.0, 28.528]], "symbols": ["Pt", "S", "S", "Pt", "S", "S", "Pt", "S", "S", "Pt", "S", "S", "Pt", "S", "S", "Pt", "S", "S", "Pt", "S", "S", "Pt", "S", "S", "Pt", "S", "S", "Pt", "S", "S", "Pt", "S", "S", "Pt", "S", "S", "Al", "Al", "Al", "Al", "Al", "Al", "Al", "Al", "Al", "Al", "Al", "Al", "Al", "Al", "Al", "Al", "Al", "Al", "Al", "Al", "Al", "Al", "Al", "Al", "Al", "Al", "Al", "Al", "Al", "Al", "Al", "Al", "Al", "Al", "Al", "Al", "Al", "Al", "Al", "Al", "Al", "Al", "Al", "Al", "Al", "Al", "Al", "Al", "Al", "Al", "Al", "Al", "Al", "Al", "Al", "Al", "Al", "Al", "Al", "Al", "Al", "Al", "Al", "Al", "Al", "Al", "Al", "Al", "Al", "Al", "Al", "Al", "Al", "Al", "Al", "Al", "Al", "Al", "Al", "Al", "Al", "Al", "Al", "Al", "Al", "Al", "Al", "Al", "Al", "Al", "Al", "Al", "Al", "Al", "Al"], "positions_A": [[-10.204, -3.171, 20.084], [-10.184, -1.195, 21.418], [-8.439, -2.098, 18.82], [-6.679, -3.208, 20.043], [-6.646, -1.198, 21.354], [-4.842, -2.238, 18.819], [-8.423, -0.137, 20.179], [-8.419, 1.873, 21.525], [-6.709, 0.916, 18.893], [-10.202, 2.894, 20.288], [-10.21, 4.949, 21.528], [-8.498, 3.897, 18.994], [-4.884, -0.174, 20.085], [-4.885, 1.863, 21.356], [-3.115, 0.789, 18.817], [-6.681, 2.895, 20.188], [-6.669, 4.958, 21.42], [-5.001, 3.912, 18.816], [-8.466, 5.951, 20.183], [-8.437, 8.025, 21.354], [-6.764, 6.922, 18.818], [-1.393, -0.16, 20.189], [-1.399, 1.914, 21.355], [0.335, 0.807, 18.894], [-3.156, 2.893, 20.054], [-3.187, 4.907, 21.353], [-1.356, 3.982, 18.816], [-4.949, 5.926, 20.081], [-4.958, 7.962, 21.35], [-3.096, 6.963, 18.889], [-1.393, 5.947, 20.183], [-1.41, 7.961, 21.523], [0.38, 7.022, 18.991], [-3.147, 8.971, 20.178], [-3.186, 11.025, 21.42], [-1.351, 9.975, 18.993], [-9.447, -3.547, 16.209], [-6.678, -3.208, 16.179], [-8.393, -1.023, 16.4], [-10.059, 1.254, 16.515], [-5.594, -0.64, 16.208], [-7.233, 1.539, 16.472], [-8.854, 3.848, 16.519], [-2.79, -0.249, 16.423], [-4.462, 1.928, 16.242], [-6.07, 4.15, 16.419], [-7.717, 6.426, 16.401], [0.055, 0.05, 16.476], [-1.671, 2.251, 16.24], [-3.348, 4.503, 16.24], [-5.002, 6.77, 16.209], [-0.62, 4.788, 16.419], [-2.296, 7.104, 16.47], [-3.931, 9.39, 16.401], [-1.13, 9.698, 16.518], [-0.185, 1.606, 13.981], [-7.974, -4.175, 13.981], [-9.643, -1.927, 13.981], [-0.742, 6.424, 13.981], [-6.861, -1.606, 13.981], [-8.53, 0.642, 13.981], [-10.199, 2.891, 13.981], [-4.08, -1.285, 13.981], [-5.748, 0.964, 13.981], [-7.417, 3.212, 13.981], [-9.086, 5.46, 13.981], [-1.298, 11.242, 13.981], [-2.967, 1.285, 13.981], [-4.636, 3.533, 13.981], [-6.305, 5.781, 13.981], [-1.854, 3.854, 13.981], [-3.523, 6.102, 13.981], [-5.192, 8.351, 13.981], [-2.411, 8.672, 13.981], [-1.484, 0.642, 11.656], [-9.272, -5.139, 11.656], [-0.371, 3.212, 11.656], [-2.04, 5.46, 11.656], [-8.159, -2.57, 11.656], [-9.828, -0.321, 11.656], [-0.927, 8.03, 11.656], [-5.378, -2.248, 11.656], [-7.047, 0.0, 11.656], [-8.716, 2.248, 11.656], [-10.384, 4.497, 11.656], [-2.596, 10.278, 11.656], [-4.265, 0.321, 11.656], [-5.934, 2.57, 11.656], [-7.603, 4.818, 11.656], [-3.152, 2.891, 11.656], [-4.821, 5.139, 11.656], [-6.49, 7.387, 11.656], [-3.709, 7.708, 11.656], [-2.782, -0.321, 9.336], [0.0, 0.0, 9.336], [-1.669, 2.248, 9.336], [-3.338, 4.497, 9.336], [-9.457, -3.533, 9.336], [-0.556, 4.818, 9.336], [-2.225, 7.066, 9.336], [-6.676, -3.212, 9.336], [-8.345, -0.964, 9.336], [-10.014, 1.285, 9.336], [-1.113, 9.636, 9.336], [-3.894, 9.314, 9.336], [-5.563, -0.642, 9.336], [-7.232, 1.606, 9.336], [-8.901, 3.854, 9.336], [-4.45, 1.927, 9.336], [-6.119, 4.175, 9.336], [-7.788, 6.424, 9.336], [-5.007, 6.745, 9.336], [-4.08, -1.285, 7.0], [-1.298, 11.242, 7.0], [-2.967, 1.285, 7.0], [-4.636, 3.533, 7.0], [-0.185, 1.606, 7.0], [-1.854, 3.854, 7.0], [-3.523, 6.102, 7.0], [-7.974, -4.175, 7.0], [-9.643, -1.927, 7.0], [-0.742, 6.424, 7.0], [-2.411, 8.672, 7.0], [-5.192, 8.351, 7.0], [-6.861, -1.606, 7.0], [-8.53, 0.642, 7.0], [-10.199, 2.891, 7.0], [-5.748, 0.964, 7.0], [-7.417, 3.212, 7.0], [-9.086, 5.46, 7.0], [-6.305, 5.781, 7.0]]}, "structure_after_dft": {"cell_A": [[0.0, 12.205, 0.0], [-10.57, -6.103, 0.0], [0.0, 0.0, 28.528]], "symbols": ["Pt", "S", "S", "Pt", "S", "S", "Pt", "S", "S", "Pt", "S", "S", "Pt", "S", "S", "Pt", "S", "S", "Pt", "S", "S", "Pt", "S", "S", "Pt", "S", "S", "Pt", "S", "S", "Pt", "S", "S", "Pt", "S", "S", "Al", "Al", "Al", "Al", "Al", "Al", "Al", "Al", "Al", "Al", "Al", "Al", "Al", "Al", "Al", "Al", "Al", "Al", "Al", "Al", "Al", "Al", "Al", "Al", "Al", "Al", "Al", "Al", "Al", "Al", "Al", "Al", "Al", "Al", "Al", "Al", "Al", "Al", "Al", "Al", "Al", "Al", "Al", "Al", "Al", "Al", "Al", "Al", "Al", "Al", "Al", "Al", "Al", "Al", "Al", "Al", "Al", "Al", "Al", "Al", "Al", "Al", "Al", "Al", "Al", "Al", "Al", "Al", "Al", "Al", "Al", "Al", "Al", "Al", "Al", "Al", "Al", "Al", "Al", "Al", "Al", "Al", "Al", "Al", "Al", "Al", "Al", "Al", "Al", "Al", "Al", "Al", "Al", "Al", "Al"], "positions_A": [[-10.196, -3.18, 20.056], [-10.172, -1.206, 21.388], [-8.43, -2.102, 18.779], [-6.674, -3.203, 20.026], [-6.636, -1.195, 21.328], [-4.844, -2.232, 18.777], [-8.419, -0.134, 20.162], [-8.404, 1.878, 21.502], [-6.715, 0.927, 18.857], [-10.198, 2.899, 20.277], [-10.21, 4.964, 21.5], [-8.498, 3.903, 18.967], [-4.894, -0.164, 20.056], [-4.877, 1.875, 21.312], [-3.122, 0.792, 18.763], [-6.679, 2.912, 20.163], [-6.655, 4.974, 21.386], [-4.99, 3.927, 18.764], [-8.46, 5.956, 20.16], [-8.432, 8.03, 21.326], [-6.749, 6.931, 18.777], [-1.398, -0.162, 20.162], [-1.4, 1.916, 21.312], [0.339, 0.799, 18.854], [-3.151, 2.899, 20.02], [-3.175, 4.907, 21.313], [-1.34, 3.979, 18.765], [-4.933, 5.94, 20.056], [-4.954, 7.965, 21.326], [-3.077, 6.97, 18.856], [-1.377, 5.948, 20.164], [-1.41, 7.959, 21.501], [0.392, 7.026, 18.968], [-3.144, 8.978, 20.16], [-3.196, 11.032, 21.385], [-1.348, 9.971, 18.966], [-9.443, -3.551, 16.262], [-6.676, -3.212, 16.232], [-8.37, -1.017, 16.414], [-10.04, 1.251, 16.518], [-5.587, -0.646, 16.264], [-7.222, 1.554, 16.471], [-8.857, 3.849, 16.518], [-2.79, -0.269, 16.426], [-4.454, 1.925, 16.278], [-6.07, 4.157, 16.426], [-7.729, 6.429, 16.411], [0.041, 0.035, 16.469], [-1.665, 2.246, 16.276], [-3.338, 4.5, 16.278], [-4.997, 6.766, 16.263], [-0.598, 4.786, 16.427], [-2.276, 7.086, 16.47], [-3.928, 9.363, 16.411], [-1.129, 9.678, 16.518], [-0.185, 1.606, 13.994], [-7.974, -4.175, 13.994], [-9.643, -1.927, 13.994], [-0.742, 6.424, 13.994], [-6.861, -1.606, 13.994], [-8.53, 0.642, 13.994], [-10.199, 2.891, 13.994], [-4.08, -1.285, 13.994], [-5.748, 0.964, 13.994], [-7.417, 3.212, 13.994], [-9.086, 5.46, 13.994], [-1.298, 11.242, 13.994], [-2.967, 1.285, 13.994], [-4.636, 3.533, 13.994], [-6.305, 5.781, 13.994], [-1.854, 3.854, 13.994], [-3.523, 6.102, 13.994], [-5.192, 8.351, 13.994], [-2.411, 8.672, 13.994], [-1.484, 0.642, 11.675], [-9.272, -5.139, 11.675], [-0.371, 3.212, 11.675], [-2.04, 5.46, 11.675], [-8.159, -2.57, 11.675], [-9.828, -0.321, 11.675], [-0.927, 8.03, 11.675], [-5.378, -2.248, 11.675], [-7.047, 0.0, 11.675], [-8.716, 2.248, 11.675], [-10.384, 4.497, 11.675], [-2.596, 10.278, 11.675], [-4.265, 0.321, 11.675], [-5.934, 2.57, 11.675], [-7.603, 4.818, 11.675], [-3.152, 2.891, 11.675], [-4.821, 5.139, 11.675], [-6.49, 7.387, 11.675], [-3.709, 7.708, 11.675], [-2.782, -0.321, 9.359], [0.0, 0.0, 9.359], [-1.669, 2.248, 9.359], [-3.338, 4.497, 9.359], [-9.457, -3.533, 9.359], [-0.556, 4.818, 9.359], [-2.225, 7.066, 9.359], [-6.676, -3.212, 9.359], [-8.345, -0.964, 9.359], [-10.014, 1.285, 9.359], [-1.113, 9.636, 9.359], [-3.894, 9.314, 9.359], [-5.563, -0.642, 9.359], [-7.232, 1.606, 9.359], [-8.901, 3.854, 9.359], [-4.45, 1.927, 9.359], [-6.119, 4.175, 9.359], [-7.788, 6.424, 9.359], [-5.007, 6.745, 9.359], [-4.08, -1.285, 6.999], [-1.298, 11.242, 6.999], [-2.967, 1.285, 6.999], [-4.636, 3.533, 6.999], [-0.185, 1.606, 6.999], [-1.854, 3.854, 6.999], [-3.523, 6.102, 6.999], [-7.974, -4.175, 6.999], [-9.643, -1.927, 6.999], [-0.742, 6.424, 6.999], [-2.411, 8.672, 6.999], [-5.192, 8.351, 6.999], [-6.861, -1.606, 6.999], [-8.53, 0.642, 6.999], [-10.199, 2.891, 6.999], [-5.748, 0.964, 6.999], [-7.417, 3.212, 6.999], [-9.086, 5.46, 6.999], [-6.305, 5.781, 6.999]]}}], "notes_on_the_results": {"why_null": "Values of electron_barrier_eV and hole_barrier_eV that aren't known to be sound are left out."}, "run_times": ["starting structure from the learned potential PET-MAD, 2 runs (112 to 131 atoms): 57 to 106 s each on 16 vCPUs (AMD EPYC).", "r²SCAN+rVV10 relaxation in our DFT code, 2 runs (112 to 131 atoms): 113 to 186 s each on 60 vCPUs (AMD EPYC).", "r²SCAN+rVV10 single point in our DFT code, 2 runs (112 to 131 atoms): 107 to 158 s each on 60 vCPUs (AMD EPYC).", "r²SCAN+rVV10 single points on the whole and its two parts in our DFT code, 2 runs (112 to 131 atoms): 58 to 131 s each on 60 vCPUs (AMD EPYC, Intel Xeon).", "single point in r²SCAN+rVV10, in our DFT code, 2 runs (76 to 95 atoms): 22 to 33 s each on 16 vCPUs (AMD EPYC)."]}